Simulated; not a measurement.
{"formula": "TiNbP2", "space_group": "P-3m1", "property": "optical response and colour of a metal", "method": {"name": "r²SCAN", "program": "dft", "known_error": "In our tests on 21 metals, its reflectance near 633 nm missed the measured one by 4 percentage points in the median, but by 19 to 28 in copper, TiN and AuAl₂, and in an earlier test by 38 in VN."}, "notes": ["The spectrum is that of independent particles, without local fields or spin–orbit coupling. The free electrons' damping isn't calculated, but taken as 0.1 eV. The transitions between bands are smeared by 0.1 eV, and their lifetimes, which would smooth peaks and dips, are left out.", "A reflectance is a flat surface's at normal incidence, and the colour is that of its mirror reflection in daylight. They and ε are means over polarisations. The film is free-standing and has that mean ε, and the sunlight is AM1.5G. The sphere is far smaller than the wavelength, and a value for a range is a mean over photon energy. The dip is the lowest clear local minimum from 390 to 750 nm, and its place is only rough.", "These are the figures of the magnetic order that is given, and can change much with that order. The plasma energy and colour can be far off if the moments are false.", "The lowest plasmon is taken as the first energy at which ε₁ rises through zero with an ε₂ under 2, or under 5 if that zero is sharp. The strongest peak of energy loss can lie far higher. Over 8 eV ε₁ often grazes zero, so the plasmon can be many eV wide, and another zero could have counted. Its energy hasn't been tested against measurement."], "caution": "The crystal's structure or ground state is in some doubt; see the notes after the results.", "structure": {"cell": {"a": 3.422, "c": 6.297}, "sites": [["Ti", "1a", 0, 0, 0], ["Nb", "1b", 0, 0, 0.5], ["P", "2d", "1/3", "2/3", 0.2447]], "relaxed_in": "r²SCAN", "starting_structure": "a calculated one from the Alexandria database"}, "values": {"unscreened_plasma_energy_of_free_electrons_eV": 2.95, "least_unscreened_plasma_energy_over_polarisations_eV": 2.34, "polarisation_of_plasmon_and_onset": "across c", "lowest_plasmon_eV": 20.09, "interband_onset_eV": null, "reflectance_percent": {"450 nm": 47, "550 nm": 51, "633 nm": 52, "650 nm": 53}, "permittivity_at_633_nm": {"ε1": 1.1, "ε2": 20}, "dip_in_reflectance": {"wavelength_nm": 470, "reflectance_percent": 46}, "interband_ε2": {"0.5 eV": 67, "0.75 eV": 34, "1 eV": 30, "1.25 eV": 28, "1.5 eV": 27, "2 eV": 20, "3 eV": 16, "5 eV": 9.4}, "colour_CIELAB": {"L*": 76, "a*": 1, "b*": 3, "C*": 3}, "sunlight_absorbed_by_an_opaque_piece_percent": 45, "daylight_through_a_10_nm_film_percent": 25, "width_of_hyperbolic_range_eV": 0.0, "absorption_of_a_small_sphere_in_water_um2_per_um3": {"400 to 700 nm": 14, "700 to 1350 nm": 5.3}, "mean_interband_ε2_from_800_to_2500_nm": 33}, "ground_state": {"method": "r²SCAN", "program": "dft", "energy_above_hull_meV_per_atom": 99, "magnetic_order": "antiferromagnetic", "kind_of_order_is_decided_in_this_method": false}, "notes_on_the_results": {"notes": ["The free electrons' plasma energy is 2.95 eV (3.2 across c and 2.3 along c). The plasmon is given for light polarised across c, where the crystal conducts best. That polarisation's ε₁ first rises through zero at 1.15 eV, but with an ε₂ of 25 that is too damped to count as a plasmon. The lowest zero that is sharp, or has little loss, is the plasmon at 20.09 eV.", "Up to 8 eV, the mean ε₂ of the transitions between bands has a local peak of 12 at 5.8 eV. For light polarised across c, the ε₂ of the transitions between bands is already over 1 at 0.3 eV, the lowest energy that is looked at, so no onset is given. A clear window, in which it stays under 1 just above the plasmon, is looked for only where the plasmon lies under 5 eV.", "At 633 nm, by axis, ε is 1.4 + 16i across c and 0.35 + 29i along c. Depending on the polarisation, it reflects 48% across c and 59% along c, a contrast of 11 points.", "The absorption of a small sphere of it in water has no strong, clear peak between 0.5 and 5 eV, but rises to 37 μm² per μm³ by 5 eV. The sphere's plasmon needs ε₁ near −3.5 and a small ε₂.", "From 2.01 eV to 2.74 eV, ε₁ is negative for one polarisation and positive for another, and that is the widest of several such stretches. But to count as hyperbolic it has to be larger in size than ε₂ in both, and no such range is 0.05 eV wide. Within that stretch it comes nearest at 2.41 eV, where ε is 3.8 + 14i across c and −4.7 + 18i along c.", "The remaining notes are on the crystal's structure and ground state.", "The magnetic order is undecided, since the lowest states are too close to rank with confidence. Only some starts reach its moments, and DFT often gives such a metal moments that the real one lacks, so this one's may not be real."]}, "run_times": {"this_property": ["r²SCAN single point with independent-particle optics (8 atoms, 2,178 k-points, 95 bands, k·p interpolation between the k-points, spin-polarised): 37 s on 16 vCPUs (AMD EPYC)."]}}